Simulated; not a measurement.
{"material": "amorphous W₅₁Ti₄₉", "nominal_atomic_percent": {"Ti": 49.0, "W": 51.0}, "how_its_cells_were_made": "The learned potential PET-MAD-S 1.6 cooled 6 melts of about 100 atoms (starting temperature 2600 K) at 20 to 180 K/ps, with its pressure corrected to DFT's, to 45% of their starting temperature, and then to 300 K in a few ps. VASP, in r²SCAN at one k-point, without spin, then relaxed each glass's atoms and volume at 0 K. So fast a quench leaves more disorder than a real glass has, and the composition may really crystallise or unmix.", "cell": "Number 2 of 3. One cell's values scatter about the glass's.", "atoms_in_the_cell": {"Ti": 49, "W": 51}, "structure": {"method": "A learned potential's quench, relaxed in r²SCAN by VASP.", "cubic_cell_side_angstrom": 11.847, "positions_angstrom": {"Ti": [[1.27, 2.61, 7.95], [10.68, 3.43, 4.13], [11.75, 4.19, 1.65], [6.8, 0.57, 4.72], [0.11, 1.14, 2.54], [9.2, 9.69, 10.65], [4.41, 7.04, 0.15], [6.99, 10.78, 0.49], [8.47, 2.47, 8.99], [9.17, 5.53, 2.8], [6.54, 2.27, 11.07], [6.42, 5.14, 3.95], [7.98, 2.91, 4.05], [3.33, 3.99, 7.34], [9.22, 4.05, 0.2], [3.45, 5.86, 9.05], [1.81, 5.93, 3.08], [9.49, 6.88, 11.75], [2.96, 9.35, 5.9], [9.87, 8.03, 5.1], [8.72, 8.64, 1.55], [2.78, 0.73, 2.99], [8.86, 11.54, 8.49], [4.26, 0.29, 10.94], [10.48, 10.08, 3.86], [4.21, 10.61, 8.14], [6.86, 8.2, 11.17], [11.74, 1.5, 5.71], [9.04, 0.89, 11.08], [9.76, 11.16, 1.42], [2.16, 8.19, 1.37], [6.05, 6.48, 9.01], [3.38, 9.83, 3.29], [6.42, 0.35, 7.37], [7.21, 1.16, 1.97], [1.05, 4.37, 10.07], [11.57, 6.06, 5.01], [4.31, 2.36, 1.05], [7.5, 7.74, 3.89], [10.64, 3.71, 7.15], [2.1, 10.05, 10.43], [11.27, 7.54, 2.4], [5.8, 2.82, 6.11], [2.48, 6.55, 6.06], [7.45, 7.38, 6.58], [1.93, 7.28, 10.62], [5.12, 4.65, 11.31], [9.73, 2.22, 1.69], [4.4, 7.31, 4.24]], "W": [[5.67, 3.49, 8.79], [5.84, 8.61, 2.22], [0.59, 10.29, 2.27], [10.23, 5.0, 9.68], [2.2, 8.47, 8.28], [8.69, 5.24, 5.36], [0.24, 8.55, 6.61], [3.96, 1.42, 8.0], [2.31, 11.34, 0.75], [11.63, 9.07, 0.03], [4.42, 9.69, 0.38], [1.17, 4.04, 5.49], [7.92, 4.72, 7.75], [11.3, 7.75, 9.54], [5.06, 2.43, 3.56], [7.01, 6.23, 1.26], [11.03, 1.16, 8.53], [11.59, 11.77, 11.48], [9.55, 0.67, 3.98], [9.59, 9.05, 7.74], [0.2, 6.18, 0.16], [10.74, 11.08, 6.46], [7.72, 10.44, 3.17], [4.15, 0.01, 5.45], [6.58, 11.48, 9.85], [1.21, 11.08, 4.75], [3.8, 4.53, 4.7], [4.72, 7.93, 7.18], [8.54, 7.2, 9.23], [11.54, 10.4, 9.11], [5.73, 9.76, 5.33], [11.16, 2.49, 10.85], [5.39, 5.48, 6.55], [8.89, 1.63, 6.4], [2.27, 3.28, 2.82], [0.87, 5.82, 7.91], [2.56, 4.84, 0.41], [4.47, 8.64, 9.79], [6.89, 9.35, 8.38], [1.25, 8.3, 4.13], [2.66, 2.0, 5.51], [1.75, 2.14, 0.35], [4.44, 5.08, 2.19], [10.15, 6.44, 7.27], [6.81, 3.71, 1.6], [1.75, 0.73, 9.78], [5.21, 11.46, 2.59], [7.59, 5.04, 10.53], [1.63, 11.56, 7.34], [3.43, 2.93, 10.27], [8.23, 10.39, 5.87]]}}, "density": {"method": "The volume that VASP's r²SCAN gave after the learned potential's quench.", "known_error": "Against 31 measured amorphous metals it was 3% high on average, and its root-mean-square error in a change was 9%.", "g_per_cm3": 11.7}, "resistivity": {"method": "Calculated by the Kubo–Greenwood formula, in r²SCAN without spin, by our plane-wave PAW DFT code, at 500 eV on a shifted 3×3×3 mesh. The formula's delta function is broadened to a half-width of 0.1 eV at 1/e of its height. The conductivity is averaged over the axes. The structure is VASP's relaxed one, with no thermal motion, so the temperature enters only by the Fermi function. Spin–orbit coupling, localisation beyond the cell, and a real sample's impurities, voids and surfaces are left out.", "known_error": "It narrowly missed our bar on 93 measured amorphous metals with under 40% of Mn, Fe and Co. It was about 10% low on average, and the root-mean-square error of the logarithm was 26% (32% among films), against 53% for one constant. By a split made afterwards, the 71 that are based on transition metals give 21% against 28%, with 83% of clearly different pairs in the right order, where our bar is 85%. All ten that measure over 300 µΩ cm came out at 0.4 to 0.7 of that. Only one of the 93 held nitrogen, and none was a boride or phosphide of an early transition metal.", "cautions": ["Some of these results are doubtful; see the notes after them."], "at_300_k_microohm_cm": 157.0, "at_other_broadenings_microohm_cm": {"0.05 eV": 166.0, "0.2 eV": 149.0, "0.4 eV": 144.0}, "notes_on_the_results": {"cautions": ["In this cell, Bragg reflections are stronger than in most of our glasses, and such partial order can lower the resistivity.", "In this cell, the program found no broadening at which the conductivity is level at 300 K.", "Among the checked alloys that were calculated at 100 to 200 µΩ cm, one constant did as well as this method (22%), so a small difference from another such alloy may not be real."]}}, "density_of_states": {"method": "Our sums over the same levels, in r²SCAN without spin, by our plane-wave PAW DFT code, each broadened by exp(−x²/s²) with s = 0.15 eV, and counting both spins.", "known_error": "It wasn't checked against measurements. A measured Sommerfeld coefficient is larger than the bare one, by the electrons' coupling to vibrations and spins.", "at_the_fermi_level_per_ev_and_atom": 0.94}, "run_times": ["r²SCAN ground state and Kubo–Greenwood sums in our DFT code (100 atoms): 373 s on 16 vCPUs (AMD EPYC)."]}